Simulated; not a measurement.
{"series": "Capture at the levels of Al_C–Be_C in diamond", "what_changes": "the charge", "about": "These values are gathered from the members' own records, and the series may have further members that aren't given here. A pair of members is compared in the methods that have both. The methods disagree on it if two put it in opposite orders, each by more than any stated margin, and it's otherwise too close to tell if one is within that margin. Signs are counted likewise. A percentage is null where the mean size is within the margin. Agreement between methods doesn't show that they're right.", "quantities": [{"quantity": "the level above the valence band, in eV", "methods_and_checks": ["DFT, in supercells of 120 to 224 sites, with the screened hybrid HSE06, r²SCAN with 1/ε∞ of exact exchange (DD-r²SCAN), the middle-range hybrid HISS and plain r²SCAN. Each has its own band edges and its own curves, along the line between the two charges' minima. A small v is a vacancy. HSE06's levels passed their lab check, missing 55 measured ones, mostly in Si, Ge and GaN, by 0.13 eV on average (10% of the gap), while HISS's and r²SCAN's failed it. HSE06's differences within a host missed by 0.14 eV, nearly their own mean size, its only three in oxides were about 0.4 eV too shallow, and no gate oxide or silicon nitride was checked."], "members": [{"member": "(+1/0)", "HSE06": 0.54, "DD-r²SCAN": 0.66, "HISS": 0.74}, {"member": "(0/-1)", "note": "Its own record has further notes.", "HSE06": 1.26, "DD-r²SCAN": 1.38, "HISS": 1.46, "r²SCAN": 0.92}]}, {"quantity": "the mean of the two charges' relaxation energies, in eV", "methods_and_checks": ["DFT, in supercells of 120 to 224 sites, with the screened hybrid HSE06, r²SCAN with 1/ε∞ of exact exchange (DD-r²SCAN), the middle-range hybrid HISS and plain r²SCAN. Each has its own band edges and its own curves, along the line between the two charges' minima. A small v is a vacancy. These missed their lab check: 20 in HSE06, mostly in GaN, were too large by 0.17 eV on average (53% of their mean), as an offset and not a factor, though changes within a host were good to 28%."], "members": [{"member": "(+1/0)", "note": "r²SCAN's rests on an extended curve.", "DD-r²SCAN": 0.28, "HISS": 0.36, "r²SCAN": 0.16}, {"member": "(0/-1)", "note": "Its own record has further notes. r²SCAN's rests on an extended curve.", "HSE06": 0.28, "DD-r²SCAN": 0.3, "HISS": 0.38}]}, {"quantity": "the classical barrier to capturing a hole, in eV, where the level is in the gap and the curves give one under 2.5", "methods_and_checks": ["DFT, in supercells of 120 to 224 sites, with the screened hybrid HSE06, r²SCAN with 1/ε∞ of exact exchange (DD-r²SCAN), the middle-range hybrid HISS and plain r²SCAN. Each has its own band edges and its own curves, along the line between the two charges' minima. A small v is a vacancy. These missed their lab check: half of 16 in HSE06 were 0.12 to 2.3 eV where the measured activation energy is under 0.09, so a high one doesn't show that the real capture is slow."], "members": [{"member": "(+1/0)", "note": "DD-r²SCAN's and HISS's rest on an extended curve.", "r²SCAN": 0.0}, {"member": "(0/-1)", "note": "Its own record has further notes. HSE06's, DD-r²SCAN's, HISS's and r²SCAN's rest on an extended curve."}]}]}